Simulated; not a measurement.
{"material": "Mo₂C on Si(001)", "family": "metallic compounds on silicon and germanium", "design": {"semiconductor": "Si", "face": "(001)", "contact": "Mo2C"}, "name": "Mo₂C on Si(001)", "semiconductor": "Si", "semiconductor_face": "(001)", "contact": "Mo2C", "contact_structure": "ζ-Fe₂N type", "contact_space_group": "Pbcn", "spin": "none, so any magnetic order is left out", "terminating_element": null, "segregated_element": null, "method": "Periodic cells of alternating semiconductor and contact, each with two interfaces and its own orientation of the contact, which takes the strain. The learned potential PET-MAD chose each cell's endings and arrangement. Our DFT code then relaxed all but the semiconductor's middle in r²SCAN (PAW, 480 eV). A barrier joins r²SCAN's Fermi level to the bulk's HSE06 band edges through the electrostatic potential in that middle, with spin–orbit coupling in the valence edge. It and the interface energy are means of the cell's two interfaces. The interface energy is against the bulk semiconductor and the strained contact, whose strain energy is the learned potential's, at the chemical potentials given, which are in the middle of any range that is left free, and against the pure element for any added atoms. That with no reservoir has each cell at the potentials that favour it least, of those that the two crystals allow. A relaxation has settled once its forces are under 0.12 eV/Å and the next step promises under 0.03 eV, or once they are under 0.35 eV/Å and two steps have gained under 0.03 eV.", "check_against_measurements": {"summary": "This method failed its comparison with measurements on such contacts. Against published barriers of 12 compound contacts on Si and Ge, half of them sputtered nitrides and most with one reading, it was 0.30 eV off (root mean square). The difference between two contacts was 0.36 eV off, which is worse than the 0.26 eV of predicting none, and had the right sign in only 7 of 18 pairs that differ by 0.2 eV or more. Three of the nitrides, including the worst miss, had an amorphous layer at the interface, which the calculation lacks, but it fails without them too. SiGe and interface energies are unchecked. So these values are this method's, and aren't known to be a real contact's.", "properties": {}}, "notes": ["every interface is clean and at 0 K; the search lets the outer 3 to 4 Å of each crystal mix, which for a reactive metal can take up most or all of the contact, as that may be only 11 Å thick", "the search is short and can miss the lowest arrangement, and the barriers have no image lowering or band bending", "the k-mesh is shifted to leave out the zone's centre, so states at a band's very edge aren't sampled; a negative barrier means that the Fermi level lies in the band, and its size is rough", "VASP supplied the band edges' small steps from the k-mesh to the true extrema, and the spin–orbit shift"], "caution": "Some of these results are doubtful; see the notes after them.", "electron_barrier_eV": 0.42, "hole_barrier_eV": 0.7, "hse06_band_gap_eV": 1.12, "interface_energy_J_per_m2": 1.06, "interface_energy_with_no_reservoir_J_per_m2": 1.2, "values_are": "means over the cells", "cells_without_a_result": 0, "barrier_standard_error_eV": 0.14, "barrier_standard_error_is": "from the 0.14 eV by which such a contact's cells usually scatter", "chemical_potentials_against_the_elements_eV": {"Si": 0.0, "Mo": -0.13, "C": -0.26}, "cells": [{"contact_face": "(110)", "contact_strains_percent": [0.2, -1.6], "area_angstrom2": 118.4, "formula": "C36Mo87Si138", "electron_barrier_eV": 0.42, "hole_barrier_eV": 0.7, "interface_energy_J_per_m2": 1.06, "rough_electron_barriers_at_the_semiconductors_upper_and_lower_faces_from_the_field_in_its_middle_eV": [0.48, 0.36], "depth_of_the_deepest_atom_whose_bonding_differs_from_the_bulks_angstrom": 5.4, "k_mesh": [4, 2, 1], "largest_force_eV_per_angstrom": 0.106, "relaxation_settled": true, "thickest_mixed_layer_angstrom": 2.4, "contact_atoms": 123, "contact_atoms_over_3.6_angstrom_from_the_semiconductors": 56, "structure_from_the_learned_potential": {"lattice_angstrom": [[7.693, 0.0, 0.0], [0.0, 15.386, 0.0], [-0.525, -6.497, 35.411]], "species": ["C", "Mo", "Mo", "Mo", "Mo", "Mo", "C", "C", "Mo", "C", "C", "C", "Mo", "Mo", "Mo", "Mo", "Mo", "C", "C", "C", "C", "C", "C", "Mo", "Mo", "Mo", "Mo", "Mo", "Mo", "Mo", "Mo", "Mo", "Mo", "Mo", "Mo", "Mo", "Si", "Si", "Si", "Si", "Si", "Si", "Si", "Si", "Si", "Si", "Si", "Si", "Si", "Mo", "Si", "Si", "Si", "Si", "Si", "Si", "Si", "Si", "Si", "Si", "Si", "Si", "Si", "Si", "Si", "Si", "Si", "Si", "Si", "Si", "Si", "Si", "Si", "Si", "Si", "Si", "Si", "Si", "Si", "Si", "Si", "Si", "Si", "Si", "Si", "Si", "Si", "Si", "Si", "Si", "Si", "Si", "Si", "Si", "Si", "Si", "Si", "Si", "Si", "Si", "Si", "Si", "Si", "Si", "Si", "Si", "Si", "Si", "Si", "Si", "Si", "Si", "Si", "Si", "Si", "Si", "Si", "Si", "Si", "Si", "Si", "Si", "Si", "Si", "Si", "Si", "Si", "Si", "Si", "Si", "Si", "Si", "Si", "Si", "Si", "Si", "Si", "Si", "Si", "Si", "Si", "Si", "Si", "Si", "Si", "Si", "Si", "Si", "Si", "Si", "Si", "Si", "Si", "Si", "Si", "Si", "Si", "Si", "Si", "Si", "Si", "Si", "Mo", "Si", "Si", "Mo", "Si", "Si", "Si", "Si", "Si", "Si", "Si", "Si", "Si", "Si", "Si", "Mo", "Mo", "Mo", "Mo", "Mo", "Mo", "Mo", "Mo", "Mo", "Mo", "Mo", "Mo", "C", "C", "C", "C", "C", "Mo", "C", "Mo", "Mo", "Mo", "Mo", "Mo", "C", "C", "Mo", "Mo", "C", "Mo", "Mo", "C", "C", "Mo", "C", "Mo", "Mo", "Mo", "Mo", "Mo", "Mo", "Mo", "Mo", "Mo", "Mo", "Mo", "Mo", "Mo", "Mo", "Mo", "Mo", "Mo", "Mo", "Mo", "C", "C", "C", "C", "C", "C", "C", "C", "C", "C", "C", "C", "Mo", "Mo", "Mo", "Mo", "Mo", "Mo", "Mo", "Mo", "Mo", "Mo", "Mo", "Mo", "Mo", "Mo", "Mo", "Mo", "Mo", "Mo"], "cartesian_positions_angstrom": [[3.845, 6.272, -14.469], [5.758, 0.311, -14.344], [5.768, 10.53, -14.369], [1.912, 12.23, -14.358], [1.904, 7.077, -14.401], [1.911, 1.964, -14.301], [3.824, 11.369, -14.396], [-0.026, 11.405, -14.386], [5.793, 5.439, -14.323], [3.816, 1.12, -14.305], [-0.01, 1.124, -14.359], [-0.011, 6.28, -14.302], [4.596, 13.102, -13.483], [0.763, 4.518, -13.478], [4.651, 8.001, -13.535], [0.751, 9.657, -13.518], [4.608, 2.856, -13.418], [2.688, 3.678, -13.45], [6.49, 13.998, -13.395], [2.669, 8.771, -13.469], [2.656, 13.913, -13.332], [6.496, 3.781, -13.312], [6.552, 8.822, -13.373], [0.754, 14.79, -13.338], [3.506, 5.419, -12.596], [3.43, 10.482, -12.514], [7.217, 12.228, -12.481], [3.453, 15.62, -12.384], [7.197, 2.004, -12.499], [7.293, 7.101, -12.297], [2.3, 7.865, -11.672], [6.037, 14.935, -11.576], [2.408, 12.846, -11.531], [6.152, 9.802, -11.532], [6.033, 4.793, -11.451], [2.35, 2.904, -11.448], [1.401, 5.385, -11.26], [4.963, 12.067, -11.209], [1.211, 0.592, -11.151], [1.144, 10.656, -11.229], [4.851, 7.099, -11.196], [4.909, 1.919, -11.039], [0.276, 13.75, -10.61], [3.941, 9.203, -10.283], [0.144, 8.572, -10.151], [3.977, 14.196, -10.154], [-0.005, 2.404, -10.086], [3.655, 4.663, -10.169], [7.52, 6.229, -9.758], [0.063, 0.058, -8.88], [2.122, 2.151, -8.99], [2.016, 9.531, -8.909], [5.869, 9.57, -8.919], [5.895, 13.605, -8.889], [1.975, 13.433, -8.956], [5.716, 1.91, -8.792], [5.488, 5.573, -8.821], [1.969, 5.751, -8.751], [2.243, 0.109, -7.79], [5.832, 11.561, -7.593], [1.954, 11.526, -7.537], [5.711, 7.631, -7.555], [1.965, 7.696, -7.432], [5.725, 0.025, -7.372], [1.851, 3.847, -7.397], [5.708, 3.77, -7.37], [3.894, 11.541, -6.181], [3.814, 0.005, -6.079], [3.784, 3.845, -6.07], [3.866, 7.699, -6.094], [0.026, 11.547, -6.156], [0.079, 0.019, -6.17], [-0.048, 3.838, -6.069], [-0.03, 7.67, -6.158], [3.846, 13.462, -4.76], [3.846, 1.923, -4.76], [3.846, 5.77, -4.76], [3.846, 9.616, -4.76], [0.0, 13.462, -4.76], [0.0, 1.923, -4.76], [0.0, 5.77, -4.76], [0.0, 9.616, -4.76], [5.77, 9.616, -3.4], [5.77, 13.462, -3.4], [5.77, 1.923, -3.4], [5.77, 5.77, -3.4], [1.923, 9.616, -3.4], [1.923, 13.462, -3.4], [1.923, 1.923, -3.4], [1.923, 5.77, -3.4], [5.77, 11.539, -2.04], [5.77, 15.386, -2.04], [5.77, 3.846, -2.04], [5.77, 7.693, -2.04], [1.923, 11.539, -2.04], [1.923, 15.386, -2.04], [1.923, 3.846, -2.04], [1.923, 7.693, -2.04], [0.0, 7.693, -0.68], [0.0, 11.539, -0.68], [0.0, 0.0, -0.68], [0.0, 3.846, -0.68], [3.846, 7.693, -0.68], [3.846, 11.539, -0.68], [3.846, 0.0, -0.68], [3.846, 3.846, -0.68], [0.0, 9.616, 0.68], [0.0, 13.462, 0.68], [0.0, 1.923, 0.68], [0.0, 5.77, 0.68], [3.846, 9.616, 0.68], [3.846, 13.462, 0.68], [3.846, 1.923, 0.68], [3.846, 5.77, 0.68], [1.923, 5.77, 2.04], [1.923, 9.616, 2.04], [1.923, 13.462, 2.04], [1.923, 1.923, 2.04], [5.77, 5.77, 2.04], [5.77, 9.616, 2.04], [5.77, 13.462, 2.04], [5.77, 1.923, 2.04], [1.923, 7.693, 3.4], [1.923, 11.539, 3.4], [1.923, 15.386, 3.4], [1.923, 3.846, 3.4], [5.77, 7.693, 3.4], [5.77, 11.539, 3.4], [5.77, 15.386, 3.4], [5.77, 3.846, 3.4], [3.846, 3.846, 4.76], [3.846, 7.693, 4.76], [3.846, 11.539, 4.76], [3.846, 0.0, 4.76], [0.0, 3.846, 4.76], [0.0, 7.693, 4.76], [0.0, 11.539, 4.76], [0.0, 0.0, 4.76], [3.793, 5.773, 6.101], [3.849, 9.617, 6.069], [3.859, 13.45, 6.132], [3.825, 1.929, 6.159], [7.704, 5.791, 6.158], [7.652, 9.605, 6.024], [7.69, 13.482, 6.152], [0.113, 1.899, 6.204], [1.873, 9.542, 7.29], [5.702, 5.832, 7.419], [5.78, 9.681, 7.399], [5.788, 1.937, 7.452], [1.944, 5.779, 7.564], [1.927, 13.454, 7.491], [5.776, 13.554, 7.569], [2.053, 1.768, 7.767], [5.701, 7.782, 8.754], [1.701, 11.409, 8.611], [2.074, 7.806, 8.848], [5.588, 3.953, 8.806], [1.844, 3.851, 8.956], [5.977, 11.506, 8.89], [5.672, 0.155, 8.987], [2.477, 15.11, 9.097], [7.513, 2.502, 9.524], [3.769, 10.928, 9.564], [0.032, 7.137, 9.839], [4.501, 13.413, 9.935], [3.958, 8.668, 10.179], [7.766, 15.485, 10.322], [0.161, 10.696, 10.287], [3.867, 4.379, 10.374], [7.37, 4.888, 10.468], [6.633, 13.326, 11.221], [2.871, 1.531, 11.253], [2.845, 6.472, 11.3], [2.762, 12.096, 11.387], [6.433, 8.418, 11.329], [6.308, 2.793, 11.52], [1.499, 8.722, 11.487], [5.353, 0.463, 11.561], [1.999, 14.494, 11.534], [5.472, 10.891, 11.586], [1.699, 3.853, 11.627], [5.412, 5.889, 11.782], [0.536, 1.474, 12.459], [0.43, 6.539, 12.504], [0.527, 11.712, 12.532], [4.241, 3.217, 12.657], [4.262, 8.297, 12.632], [4.463, 13.424, 12.691], [1.265, 9.928, 13.349], [1.306, 15.135, 13.459], [1.216, 4.832, 13.492], [5.06, 10.046, 13.497], [5.072, 4.928, 13.557], [3.142, 10.863, 13.56], [5.165, 15.165, 13.564], [7.089, 14.295, 13.527], [3.215, 0.59, 13.614], [7.009, 9.199, 13.577], [6.991, 4.024, 13.574], [3.109, 5.71, 13.658], [7.76, 7.427, 14.438], [7.808, 2.286, 14.44], [1.962, 8.288, 14.423], [5.889, 11.713, 14.435], [7.816, 12.572, 14.456], [2.03, 13.424, 14.443], [5.88, 1.485, 14.44], [3.96, 12.55, 14.519], [3.951, 2.312, 14.537], [5.832, 6.632, 14.51], [3.9, 7.453, 14.543], [1.994, 3.157, 14.486], [0.856, 0.593, 15.393], [0.802, 5.731, 15.414], [0.845, 10.842, 15.365], [4.718, 14.263, 15.445], [4.685, 4.026, 15.442], [4.673, 9.164, 15.422], [7.313, 13.43, 16.331], [7.312, 3.177, 16.332], [7.303, 8.313, 16.342], [3.453, 11.696, 16.344], [3.446, 1.447, 16.366], [3.416, 6.598, 16.388], [2.29, 14.254, 17.243], [2.283, 4.028, 17.264], [2.28, 9.157, 17.289], [6.15, 0.625, 17.246], [6.132, 5.772, 17.274], [6.137, 10.881, 17.283], [0.363, 15.132, 17.282], [0.348, 4.893, 17.29], [0.351, 10.019, 17.277], [4.21, 15.126, 17.287], [4.197, 4.897, 17.304], [4.201, 10.012, 17.313], [6.891, 12.574, 18.23], [6.891, 2.316, 18.214], [6.886, 7.465, 18.229], [3.042, 12.564, 18.219], [3.04, 2.331, 18.214], [3.029, 7.476, 18.266], [4.961, 13.428, 18.245], [4.962, 3.197, 18.247], [4.954, 8.329, 18.27], [1.104, 11.697, 18.257], [1.11, 1.436, 18.248], [1.1, 6.587, 18.272], [3.826, 0.632, 19.139], [3.798, 5.766, 19.181], [3.776, 10.871, 19.202], [7.622, 14.287, 19.176], [7.632, 4.027, 19.163], [7.638, 9.167, 19.191], [2.561, 13.432, 20.078], [2.56, 3.187, 20.074], [2.545, 8.313, 20.149], [6.402, 11.748, 20.135], [6.438, 1.468, 20.09], [6.41, 6.621, 20.117]]}, "structure_relaxed_in_r2scan": {"lattice_angstrom": [[7.693, 0.0, 0.0], [0.0, 15.386, 0.0], [-0.383, -6.648, 35.369]], "species": ["C", "Mo", "Mo", "Mo", "Mo", "Mo", "C", "C", "Mo", "C", "C", "C", "Mo", "Mo", "Mo", "Mo", "Mo", "C", "C", "C", "C", "C", "C", "Mo", "Mo", "Mo", "Mo", "Mo", "Mo", "Mo", "Mo", "Mo", "Mo", "Mo", "Mo", "Mo", "Si", "Si", "Si", "Si", "Si", "Si", "Si", "Si", "Si", "Si", "Si", "Si", "Si", "Mo", "Si", "Si", "Si", "Si", "Si", "Si", "Si", "Si", "Si", "Si", "Si", "Si", "Si", "Si", "Si", "Si", "Si", "Si", "Si", "Si", "Si", "Si", "Si", "Si", "Si", "Si", "Si", "Si", "Si", "Si", "Si", "Si", "Si", "Si", "Si", "Si", "Si", "Si", "Si", "Si", "Si", "Si", "Si", "Si", "Si", "Si", "Si", "Si", "Si", "Si", "Si", "Si", "Si", "Si", "Si", "Si", "Si", "Si", "Si", "Si", "Si", "Si", "Si", "Si", "Si", "Si", "Si", "Si", "Si", "Si", "Si", "Si", "Si", "Si", "Si", "Si", "Si", "Si", "Si", "Si", "Si", "Si", "Si", "Si", "Si", "Si", "Si", "Si", "Si", "Si", "Si", "Si", "Si", "Si", "Si", "Si", "Si", "Si", "Si", "Si", "Si", "Si", "Si", "Si", "Si", "Si", "Si", "Si", "Si", "Si", "Si", "Si", "Mo", "Si", "Si", "Mo", "Si", "Si", "Si", "Si", "Si", "Si", "Si", "Si", "Si", "Si", "Si", "Mo", "Mo", "Mo", "Mo", "Mo", "Mo", "Mo", "Mo", "Mo", "Mo", "Mo", "Mo", "C", "C", "C", "C", "C", "Mo", "C", "Mo", "Mo", "Mo", "Mo", "Mo", "C", "C", "Mo", "Mo", "C", "Mo", "Mo", "C", "C", "Mo", "C", "Mo", "Mo", "Mo", "Mo", "Mo", "Mo", "Mo", "Mo", "Mo", "Mo", "Mo", "Mo", "Mo", "Mo", "Mo", "Mo", "Mo", "Mo", "Mo", "C", "C", "C", "C", "C", "C", "C", "C", "C", "C", "C", "C", "Mo", "Mo", "Mo", "Mo", "Mo", "Mo", "Mo", "Mo", "Mo", "Mo", "Mo", "Mo", "Mo", "Mo", "Mo", "Mo", "Mo", "Mo"], "cartesian_positions_angstrom": [[3.81, 6.362, -14.432], [5.735, 0.367, -14.422], [5.75, 10.594, -14.371], [1.898, 12.348, -14.384], [1.891, 7.188, -14.399], [1.901, 2.056, -14.337], [3.79, 11.456, -14.35], [-0.056, 11.505, -14.374], [5.767, 5.534, -14.292], [3.794, 1.197, -14.287], [-0.046, 1.212, -14.374], [-0.029, 6.372, -14.267], [4.558, 13.186, -13.438], [0.722, 4.606, -13.481], [4.63, 8.079, -13.491], [0.726, 9.776, -13.481], [4.558, 2.931, -13.419], [2.643, 3.741, -13.468], [6.446, 14.115, -13.397], [2.648, 8.871, -13.434], [2.618, 13.998, -13.334], [6.454, 3.841, -13.374], [6.528, 8.926, -13.327], [0.718, 14.897, -13.392], [3.427, 5.466, -12.594], [3.379, 10.583, -12.488], [7.174, 12.351, -12.522], [3.374, 15.716, -12.381], [7.152, 2.083, -12.54], [7.276, 7.217, -12.28], [2.298, 7.876, -11.67], [6.058, 15.102, -11.598], [2.367, 12.918, -11.507], [6.136, 9.961, -11.51], [6.052, 4.76, -11.391], [2.252, 2.929, -11.441], [1.301, 5.389, -11.246], [4.918, 12.178, -11.158], [1.113, 0.617, -11.153], [1.044, 10.797, -11.207], [4.848, 7.084, -11.222], [4.826, 2.047, -11.024], [0.151, 13.707, -10.508], [3.93, 9.218, -10.31], [0.182, 8.767, -10.145], [3.927, 14.332, -10.154], [-0.104, 2.525, -10.108], [3.644, 4.65, -10.209], [7.485, 6.348, -9.772], [0.052, 0.114, -8.89], [2.027, 2.125, -9.019], [2.055, 9.541, -8.858], [5.9, 9.606, -8.905], [5.856, 13.599, -8.924], [1.966, 13.465, -8.955], [5.669, 1.895, -8.786], [5.489, 5.556, -8.83], [1.955, 5.761, -8.747], [2.221, 0.127, -7.769], [5.83, 11.587, -7.569], [1.956, 11.555, -7.528], [5.719, 7.642, -7.575], [1.983, 7.694, -7.413], [5.742, 0.004, -7.345], [1.825, 3.833, -7.419], [5.695, 3.757, -7.371], [3.893, 11.543, -6.167], [3.817, -0.002, -6.086], [3.762, 3.847, -6.078], [3.887, 7.692, -6.09], [0.03, 11.551, -6.144], [0.1, 0.022, -6.169], [-0.058, 3.838, -6.065], [-0.025, 7.672, -6.161], [3.846, 13.462, -4.76], [3.846, 1.923, -4.76], [3.846, 5.77, -4.76], [3.846, 9.616, -4.76], [0.0, 13.462, -4.76], [0.0, 1.923, -4.76], [0.0, 5.77, -4.76], [0.0, 9.616, -4.76], [5.77, 9.616, -3.4], [5.77, 13.462, -3.4], [5.77, 1.923, -3.4], [5.77, 5.77, -3.4], [1.923, 9.616, -3.4], [1.923, 13.462, -3.4], [1.923, 1.923, -3.4], [1.923, 5.77, -3.4], [5.77, 11.539, -2.04], [5.77, 15.386, -2.04], [5.77, 3.846, -2.04], [5.77, 7.693, -2.04], [1.923, 11.539, -2.04], [1.923, 15.386, -2.04], [1.923, 3.846, -2.04], [1.923, 7.693, -2.04], [0.0, 7.693, -0.68], [0.0, 11.539, -0.68], [0.0, 0.0, -0.68], [0.0, 3.846, -0.68], [3.846, 7.693, -0.68], [3.846, 11.539, -0.68], [3.846, 0.0, -0.68], [3.846, 3.846, -0.68], [0.0, 9.616, 0.68], [0.0, 13.462, 0.68], [0.0, 1.923, 0.68], [0.0, 5.77, 0.68], [3.846, 9.616, 0.68], [3.846, 13.462, 0.68], [3.846, 1.923, 0.68], [3.846, 5.77, 0.68], [1.923, 5.77, 2.04], [1.923, 9.616, 2.04], [1.923, 13.462, 2.04], [1.923, 1.923, 2.04], [5.77, 5.77, 2.04], [5.77, 9.616, 2.04], [5.77, 13.462, 2.04], [5.77, 1.923, 2.04], [1.923, 7.693, 3.4], [1.923, 11.539, 3.4], [1.923, 15.386, 3.4], [1.923, 3.846, 3.4], [5.77, 7.693, 3.4], [5.77, 11.539, 3.4], [5.77, 15.386, 3.4], [5.77, 3.846, 3.4], [3.846, 3.846, 4.76], [3.846, 7.693, 4.76], [3.846, 11.539, 4.76], [3.846, 0.0, 4.76], [0.0, 3.846, 4.76], [0.0, 7.693, 4.76], [0.0, 11.539, 4.76], [0.0, 0.0, 4.76], [3.833, 5.775, 6.103], [3.91, 9.624, 6.059], [3.856, 13.445, 6.142], [3.758, 1.927, 6.145], [7.749, 5.792, 6.172], [7.697, 9.602, 6.013], [7.681, 13.499, 6.175], [0.051, 1.886, 6.224], [1.935, 9.558, 7.264], [5.748, 5.815, 7.436], [5.845, 9.695, 7.4], [5.696, 1.894, 7.457], [2.011, 5.8, 7.602], [1.927, 13.464, 7.515], [5.757, 13.615, 7.574], [1.992, 1.731, 7.769], [5.748, 7.786, 8.752], [1.622, 11.39, 8.6], [2.197, 7.871, 8.845], [5.656, 3.894, 8.766], [1.973, 3.851, 8.954], [6.082, 11.523, 8.904], [5.184, 0.23, 9.062], [2.69, 15.08, 9.122], [7.63, 2.467, 9.384], [3.794, 11.041, 9.428], [0.161, 7.094, 9.755], [4.761, 13.356, 10.013], [4.105, 8.836, 10.19], [7.869, 15.55, 10.286], [0.253, 10.498, 10.357], [4.026, 4.313, 10.387], [7.62, 4.84, 10.3], [6.959, 13.381, 11.205], [3.137, 1.346, 11.189], [3.108, 6.448, 11.285], [2.976, 12.047, 11.403], [6.616, 8.364, 11.29], [6.552, 2.93, 11.463], [1.665, 8.578, 11.391], [5.694, 0.573, 11.548], [1.906, 14.348, 11.526], [5.654, 10.773, 11.515], [1.867, 3.745, 11.614], [5.647, 5.762, 11.766], [0.747, 1.485, 12.482], [0.586, 6.434, 12.493], [0.751, 11.637, 12.52], [4.445, 3.134, 12.654], [4.477, 8.243, 12.626], [4.676, 13.412, 12.658], [1.457, 9.875, 13.366], [1.478, 15.088, 13.429], [1.398, 4.772, 13.462], [5.269, 9.975, 13.492], [5.234, 4.847, 13.558], [3.351, 10.802, 13.549], [5.353, 15.148, 13.512], [7.27, 14.236, 13.538], [3.401, 0.535, 13.551], [7.211, 9.134, 13.548], [7.162, 3.955, 13.619], [3.301, 5.661, 13.624], [7.953, 7.354, 14.374], [7.986, 2.222, 14.428], [2.155, 8.24, 14.397], [6.071, 11.658, 14.388], [8.022, 12.521, 14.416], [2.233, 13.384, 14.387], [6.034, 1.408, 14.472], [4.161, 12.501, 14.486], [4.119, 2.252, 14.503], [6.008, 6.541, 14.501], [4.102, 7.389, 14.508], [2.16, 3.13, 14.48], [1.032, 0.549, 15.387], [0.996, 5.687, 15.394], [1.039, 10.827, 15.347], [4.908, 14.197, 15.422], [4.852, 3.96, 15.448], [4.853, 9.1, 15.42], [7.46, 13.386, 16.309], [7.462, 3.124, 16.324], [7.453, 8.251, 16.287], [3.609, 11.638, 16.311], [3.592, 1.376, 16.334], [3.582, 6.516, 16.36], [2.442, 14.214, 17.256], [2.428, 3.971, 17.276], [2.428, 9.094, 17.272], [6.293, 0.561, 17.26], [6.28, 5.682, 17.267], [6.286, 10.818, 17.251], [0.509, 15.071, 17.25], [0.501, 4.821, 17.258], [0.496, 9.948, 17.224], [4.356, 15.074, 17.252], [4.345, 4.837, 17.298], [4.342, 9.963, 17.28], [7.039, 12.518, 18.199], [7.037, 2.255, 18.21], [7.026, 7.399, 18.177], [3.192, 12.5, 18.191], [3.186, 2.257, 18.197], [3.175, 7.4, 18.232], [5.105, 13.364, 18.197], [5.104, 3.117, 18.207], [5.096, 8.257, 18.196], [1.255, 11.642, 18.166], [1.254, 1.385, 18.201], [1.245, 6.531, 18.201], [3.963, 0.572, 19.117], [3.932, 5.708, 19.16], [3.919, 10.819, 19.158], [7.768, 14.213, 19.142], [7.77, 3.953, 19.144], [7.768, 9.077, 19.133], [2.664, 13.394, 20.019], [2.674, 3.123, 20.05], [2.664, 8.253, 20.096], [6.52, 11.672, 20.069], [6.535, 1.384, 20.072], [6.512, 6.551, 20.049]]}}], "notes_on_the_results": {"notes": ["in its cell the two crystals have mixed, so the interface isn't abrupt: the barrier there is that of the mixed layer found, and not of the contact's own crystal and face, and the interface energy includes the heat of that reaction, as far as this thin cell and short search let it go", "the search could add or remove atoms at the chemical potentials given, as if from a reservoir, and the interface energy includes what that gained; had the two crystals been their only source, with pure elements left over, the same cells would give 1.20 J/m², or less if those elements reacted in turn"]}, "run_times": ["structure search with the learned potential PET-MAD, 6 runs (178 to 312 atoms): 825 to 1,510 s each on 16 vCPUs (AMD EPYC, Intel Xeon).", "r²SCAN relaxation in our DFT code (261 atoms): 1,408 s on 16 vCPUs (Intel Xeon).", "r²SCAN single point in our DFT code (261 atoms): 394 s on 60 vCPUs (AMD EPYC)."]}